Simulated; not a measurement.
{"formula": "CoO", "space_group": "Fm-3m", "property": "sound speeds, the Debye temperature, and rough estimates of the thermal conductivity", "method": {"name": "Christoffel's equation for sound, starting from the crystal as relaxed in revTPSS", "program": "VASP 6.6.1", "in_general": "The elastic constants, from strained cells in the ground state's own method, give the speeds and the Debye temperature. Cahill's model gives the conductivity of a glass, and Slack's formula a rough one for the crystal, with no scattering calculated and the anharmonicity guessed from Poisson's ratio. In our test on 51 measured crystals, with r²SCAN's elastic constants, Slack's was typically off by a factor of 2.6, either way. The ground state's own program gives the stresses. Our own scripts fit the elastic constants to them, and apply the published formulas."}, "values": {"longitudinal_sound_speed_of_a_polycrystal_in_km/s": null, "shear_sound_speed_of_a_polycrystal_in_km/s": null, "Debye_mean_of_the_sound_speeds_in_km/s": null, "highest_sound_speed_in_any_direction_in_km/s": null, "lowest_sound_speed_in_any_direction_in_km/s": null, "acoustic_impedance_of_a_polycrystal_in_MRayl": null, "Debye_temperature_from_the_elastic_constants_in_K": null, "least_lattice_thermal_conductivity_at_300_K_by_Cahill's_model_in_W/(m_K)": null, "lattice_thermal_conductivity_at_300_K_by_Slack's_formula_in_W/(m_K)": null}, "structure": {"cell": {"a": 4.226}, "sites": [["Co", "4a", 0, 0, 0], ["O", "4b", 0.5, 0.5, 0.5]], "relaxed_in": "revTPSS", "starting_structure": "a measured one from the Crystallography Open Database"}, "notes_on_the_results": {"notes": ["Sound, from the elastic constants by VASP's revTPSS: not settled. A strained cell lies 1.1 meV per atom lower than it would if its stress were linear in the strain, so the stresses give no reliable elastic constants. That can happen where a strain lets an open shell's orbitals or spins settle into another state, or where the crystal is near an instability."]}, "run_times": {"this_calculation": ["The learned potential PET-OMat, finite-difference Hessian to precondition DFT's relaxation, 5 runs (4 atoms): 1 s each on 4 vCPUs (AMD EPYC), summing to 5 s.", "VASP, revTPSS relaxation in a fixed cell for the elastic constants, 7 runs (4 atoms, 1,372 k-points, spin-polarised, 1 step): 5.7 to 28 min each on 16 vCPUs, summing to 1.9 h.", "Together these used 31 vCPU-hours."]}}